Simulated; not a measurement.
{"formula": "SrAg2HfF8", "space_group": "Pmmm", "property": "effective masses", "method": {"name": "r²SCAN without spin–orbit coupling or phonons, as the bare bands' conductivity masses, averaged over each edge's carriers at 300 K", "program": "The DFT code and BoltzTraP2 26.3.1", "known_error": "We have no test on bands as narrow as its holes', whose masses depend strongly on the functional, and whose real carriers often hop as small polarons, while in our tests the electrons' masses of 12 semiconductors were 8% off HSE06's."}, "notes": ["A carrier's mass is the harmonic mean over directions.", "The distance to the next band is the least at one k-point, among the states within 0.1 eV of the edge.", "A density-of-states mass gives the effective density of states at 300 K, and can lie under the conductivity mass where a band isn't parabolic.", "Values are capped at 50 mₑ. A heavier mass is only rough, and the interpolation's noise can make it far too light.", "Coordinates of k are in the reciprocal axes of the conventional cell.", "The remaining notes are on the crystal's structure and ground state.", "r²SCAN puts Cu's and Ag's filled d levels too high, so such a compound's gap is typically 1 to 2 eV too narrow, and can close."], "structure": {"cell": {"a": 3.805, "b": 5.875, "c": 7.804}, "sites": [["Ag", "2q", 0, 0, 0.2442], ["Sr", "1f", 0.5, 0.5, 0], ["Hf", "1h", 0.5, 0.5, 0.5], ["F", "2m", 0, 0.251, 0], ["F", "2n", 0, 0.3059, 0.5], ["F", "4v", 0.5, 0.2862, 0.2919]], "relaxed_in": "r²SCAN", "starting_structure": "a calculated one from the Alexandria database"}, "values": {"electron_mass_mₑ": 0.59, "electron_masses_by_direction_mₑ": {"along b": 0.53, "along c": 0.61, "along a": 0.63}, "electron_density_of_states_mass_mₑ": 0.58, "effective_density_of_conduction_states_at_300_K_per_cm3": 1.1e+19, "conduction_bottom_at": "Γ", "distance_to_the_next_conduction_band_eV": 1.49, "hole_mass_mₑ": 17, "hole_masses_by_direction_mₑ": {"along b": 7.3, "along a": "over 50", "along c": "over 50"}, "hole_density_of_states_mass_mₑ": 16, "effective_density_of_valence_states_at_300_K_per_cm3": 1.5e+21, "valence_top_at": "zone-boundary point k = (0.5, 0, 0.5)", "distance_to_the_next_valence_band_eV": 0.19}, "ground_state": {"method": "r²SCAN", "program": "dft", "energy_above_hull_meV_per_atom": 74, "magnetic_order": "none"}, "notes_on_the_results": {"notes": ["Holes, whose edge lies at the zone-boundary point k = (0.5, 0, 0.5): 7.32 mₑ along b, 55 along a and 58 along c, with a harmonic mean of 17.4. Their density-of-states mass, with all bands and valleys, is 15.6 mₑ. At the edge's own wavevector, the next band lies 0.33 eV lower. Among the states within 0.1 eV of the edge, that vertical distance falls to about 0.19 eV."]}, "run_times": {"this_property": ["r²SCAN single point with band energies, 2 runs (12 atoms, 48 k-points): 14 s (bands at 69 k-points) and 15 s (bands at 92 k-points) on 4 vCPUs (AMD EPYC).", "r²SCAN single point with band energies, 3 runs (12 atoms, 48 k-points): from 7 s (bands at 190 k-points) to 13 s (bands at 320 k-points) on 16 vCPUs (AMD EPYC), summing to 29 s.", "BoltzTraP2, band interpolation and Boltzmann transport (12 atoms, 6 bands, 311 irreducible k-points): 6 s on 4 vCPUs (AMD EPYC).", "Together these used 10 vCPU-minutes."]}}